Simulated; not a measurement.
{"material": "amorphous SiO₂/largely crystalline HfO₂ with an oxide layer of 50% Hg and 50% Sn", "family": "dipole layers between amorphous silica and largely crystalline hafnia", "design": {"dopant": "Hg", "codopant": "Sn", "share": 50}, "added_cations_1e14_per_cm2": {"Hg": 3.63, "Sn": 3.63}, "method": "Learned potentials made this structure. NEP89 quenched the two films, and PET-MAD relaxed them, and then, with every mass set to 25 u, melted the middle of the stack at 5000 K, held it at 3200 K for 4.5 ps, cooled it to 1400 K in 9 ps and then to 100 K, and relaxed it. r²SCAN at 500 eV (PAW, Γ point, dipole correction) then relaxed it for up to 12 steps, towards 0.12 eV/Å. Atoms tagged 0 stayed where the potentials put them, and those tagged 2 moved as one body. The undoped stacks' and crystalline oxides' values were calculated beforehand in the DFT code, with the same PAW files. A threshold shift is the vacuum step of a blank, which is the same stack with a layer of HfO₂, less this stack's.", "check_against_measurements": "This method missed its check: for six elements, differences between mean shifts were 0.32 V off, where 0.25 was allowed and predicting no change gives 0.44. That supports a large change's direction, and not its size. The other quantities are unchecked. No measured shift was compared for Hg. No measured shift was compared for Sn.", "limits": "There is no silicon channel, gate metal or fixed charge, and the layer was put at the interface by hand. The potentials have no explicit long-range electrostatics. PET-MAD's energies favour large dipoles more than r²SCAN's do, so it probably exaggerates differences between layers. The slab's free faces can set its gap. The melt's height is fixed by an assumed volume for each oxide, which the added thickness mostly repeats.", "note": "This is one small glass. Its step scatters from glass to glass by 0.6 to 1.2 V, depending on the layer, so only the mean of many is a prediction. A state's shares are as the DFT code divides it among the atoms, and another division would give other shares.", "zero_of_the_shifts": "The blank only adds HfO₂ to HfO₂, which should shift nothing, yet its vacuum step lies 0.26 ± 0.05 V from that of the stack with no layer, for an unknown cause. So the zero of these shifts is unsure by about that much, and those from the blank were mostly more negative than the measured ones.", "threshold_shift_of_all_cells_V": {"mean": -0.387, "standard_error": 0.074, "cells": 104, "mean_from_the_stack_with_no_layer": -0.126}, "r2SCAN": {"vacuum_step_hafnia_less_silica_eV": -1.166, "slab_gap_eV": 1.462, "highest_filled_state_shares": {"O": 0.94, "Si": 0.0, "Hf": 0.04, "Hg": 0.0, "Sn": 0.01}, "lowest_empty_state_shares": {"O": 0.46, "Si": 0.01, "Hf": 0.02, "Hg": 0.5, "Sn": 0.0}, "threshold_shift_V": 0.19, "largest_force_left_eV_per_angstrom": 0.108, "dopants": {"Hg": {"effective_coordination_number": 2.29, "oxygen_bond_angstrom": 2.075, "share_of_its_oxygens_on_Si": 0.5, "share_of_its_oxygens_on_Hf": 0.5}, "Sn": {"effective_coordination_number": 5.44, "oxygen_bond_angstrom": 2.043, "share_of_its_oxygens_on_Si": 0.26, "share_of_its_oxygens_on_Hf": 0.74}}, "Si_O_Si_bridges": 42, "oxygens_on_one_Si": 12, "O_O_bonds": 0}, "structure_from_the_learned_potentials": {"cell_angstrom": [10.5, 10.5, 29.0], "elements": "O O O O O O Si O Si Si Si O O O O O Si Si Si O O O O O O Si Si Si O O O Si O O O O Si O O O O Si O O O O Si Si O O Si Si O O Si O O O O O Si Si Si Si O O O Si O O O Si O O Hf O O Hf O Hf O O O Hf O Hf O O O O Hf O Hf Hf Hf Hf O O O O O O Hf O O O Hf O Hf O O O O Hf O O Hf Hf O O O Hf O O Hf O Hf O O O Hf Hf O O O Hf Hf O O O O Hf O O Hg Hg Sn O O O O O Sn Hg O Sn Sn Hg O O O O O O", "tags": "10111001101101000101001001100010000101111001000010001111001111100101010121112212222122111221211121121122211112112222121221122112211122122111222111111111111111111111", "positions_angstrom": [[7.966, 2.7, 9.657], [5.072, 6.774, 6.386], [5.3, 6.593, 9.994], [8.165, 4.34, 11.65], [3.125, 9.389, 11.455], [7.881, 7.636, 6.049], [1.552, 8.604, 6.392], [7.431, 8.0, 10.638], [4.066, 5.603, 9.757], [4.148, 9.952, 6.224], [7.224, 9.589, 10.903], [3.009, 6.42, 10.702], [2.979, 3.093, 6.294], [1.294, 5.668, 12.509], [3.766, 5.393, 8.116], [9.77, 1.144, 8.481], [4.413, 2.364, 6.525], [4.17, 1.916, 14.253], [8.202, 1.289, 8.885], [4.264, 4.124, 10.35], [1.189, 4.68, 7.876], [5.832, 3.13, 6.217], [5.71, 9.922, 11.383], [2.469, 7.542, 7.256], [9.342, 5.638, 5.328], [1.54, 6.712, 11.286], [4.24, 0.041, 11.558], [9.357, 4.074, 5.775], [6.7, 7.83, 8.241], [0.802, 9.751, 7.255], [0.734, 6.671, 9.879], [0.252, 5.694, 8.736], [4.373, 0.968, 5.677], [9.897, 6.681, 7.736], [2.63, 5.498, 5.793], [7.52, 5.504, 9.388], [3.447, 0.871, 8.678], [9.566, 0.255, 14.128], [0.849, 9.954, 9.927], [7.591, 1.843, 13.188], [0.813, 2.826, 11.772], [7.42, 2.819, 6.497], [1.883, 1.278, 8.495], [10.103, 3.048, 14.298], [0.444, 3.66, 5.687], [4.423, 2.023, 8.114], [1.805, 4.212, 6.419], [0.62, 0.262, 8.495], [8.225, 10.039, 12.072], [3.784, 10.035, 7.817], [9.432, 7.019, 6.196], [6.34, 7.835, 6.663], [6.146, 5.298, 16.687], [9.873, 4.581, 9.558], [6.798, 6.93, 9.58], [0.852, 9.657, 18.538], [8.34, 2.939, 5.089], [7.462, 1.465, 7.43], [3.551, 3.208, 17.844], [3.846, 0.937, 10.258], [6.999, 2.901, 14.293], [8.357, 4.249, 10.049], [7.441, 5.405, 15.729], [3.541, 6.37, 6.842], [8.438, 3.956, 7.173], [7.598, 10.49, 9.603], [2.795, 9.296, 5.519], [8.074, 0.316, 13.478], [5.598, 9.187, 6.099], [1.035, 8.134, 11.871], [0.24, 7.899, 5.652], [1.494, 9.611, 11.399], [7.691, 2.983, 21.893], [3.649, 4.624, 20.213], [7.454, 6.558, 19.871], [5.4, 2.92, 14.065], [7.691, 9.984, 21.894], [3.853, 1.23, 22.39], [7.094, 9.999, 14.467], [1.187, 6.479, 23.485], [7.735, 1.232, 23.85], [10.219, 6.481, 22.091], [10.218, 2.98, 22.093], [7.449, 2.934, 19.68], [2.482, 4.729, 23.861], [1.188, 2.979, 23.486], [6.332, 8.159, 19.696], [7.509, 2.297, 15.719], [8.746, 1.373, 20.315], [7.734, 4.731, 23.848], [6.442, 2.978, 23.48], [1.142, 4.479, 19.553], [9.105, 4.73, 22.378], [10.199, 1.039, 18.878], [2.381, 2.839, 19.778], [7.258, 9.911, 19.81], [0.041, 1.229, 23.906], [0.71, 6.732, 18.553], [1.632, 1.671, 18.174], [5.295, 1.228, 23.911], [9.107, 2.942, 18.338], [6.265, 1.11, 19.679], [1.188, 9.978, 23.486], [0.041, 4.73, 23.907], [2.441, 6.483, 21.904], [8.882, 4.755, 20.172], [6.984, 8.756, 15.962], [6.145, 2.913, 18.094], [5.296, 1.044, 17.707], [10.217, 9.979, 22.094], [0.688, 3.785, 16.77], [3.831, 10.368, 18.211], [4.966, 9.979, 22.098], [6.442, 6.478, 23.479], [2.482, 1.232, 23.862], [5.294, 8.228, 23.911], [10.024, 4.935, 18.438], [9.105, 1.23, 22.378], [2.762, 2.814, 14.295], [2.44, 2.984, 21.903], [7.692, 6.483, 21.893], [4.969, 4.68, 18.187], [1.499, 0.918, 15.28], [2.482, 8.232, 23.86], [3.854, 8.229, 22.388], [8.96, 8.092, 20.318], [2.469, 6.317, 19.633], [5.295, 4.729, 23.911], [7.734, 8.231, 23.848], [1.241, 8.339, 15.483], [2.522, 10.158, 19.678], [0.042, 10.013, 15.656], [0.04, 8.228, 23.908], [4.966, 2.979, 22.098], [3.646, 6.189, 18.097], [6.442, 9.978, 23.48], [9.105, 8.229, 22.378], [8.645, 6.593, 18.256], [3.64, 1.317, 20.321], [3.078, 8.226, 20.165], [4.966, 6.478, 22.096], [3.853, 4.729, 22.39], [2.44, 9.985, 21.904], [6.348, 4.867, 19.682], [3.227, 8.239, 15.732], [10.266, 6.71, 14.772], [0.943, 1.853, 13.483], [8.866, 9.991, 18.71], [5.167, 8.207, 15.831], [4.234, 1.378, 15.812], [7.713, 6.93, 15.275], [6.59, 10.081, 17.489], [9.39, 2.873, 16.158], [2.558, 3.423, 11.073], [8.848, 4.842, 16.458], [9.876, 8.25, 18.444], [2.252, 2.458, 16.444], [9.883, 4.908, 12.519], [4.117, 0.888, 12.972], [1.159, 0.152, 12.544], [9.229, 8.726, 16.507], [7.389, 4.484, 14.361], [9.89, 1.023, 16.803], [1.034, 1.245, 20.369]]}, "structure_after_r2SCAN": {"cell_angstrom": [10.5, 10.5, 29.0], "elements": "O O O O O O Si O Si Si Si O O O O O Si Si Si O O O O O O Si Si Si O O O Si O O O O Si O O O O Si O O O O Si Si O O Si Si O O Si O O O O O Si Si Si Si O O O Si O O O Si O O Hf O O Hf O Hf O O O Hf O Hf O O O O Hf O Hf Hf Hf Hf O O O O O O Hf O O O Hf O Hf O O O O Hf O O Hf Hf O O O Hf O O Hf O Hf O O O Hf Hf O O O Hf Hf O O O O Hf O O Hg Hg Sn O O O O O Sn Hg O Sn Sn Hg O O O O O O", "tags": "10111001101101000101001001100010000101111001000010001111001111100101010121112212222122111221211121121122211112112222121221122112211122122111222111111111111111111111", "positions_angstrom": [[7.94, 2.68, 9.653], [5.072, 6.774, 6.386], [5.249, 6.641, 9.983], [8.122, 4.325, 11.593], [3.174, 9.25, 11.267], [7.881, 7.636, 6.049], [1.552, 8.604, 6.392], [7.48, 7.905, 10.593], [4.083, 5.566, 9.755], [4.148, 9.952, 6.224], [7.283, 9.498, 10.825], [2.998, 6.238, 10.791], [2.979, 3.093, 6.294], [1.212, 5.655, 12.617], [3.766, 5.393, 8.116], [9.77, 1.144, 8.481], [4.413, 2.364, 6.525], [4.224, 1.717, 14.154], [8.202, 1.289, 8.885], [4.385, 4.081, 10.292], [1.189, 4.68, 7.876], [5.832, 3.13, 6.217], [5.77, 9.822, 11.313], [2.469, 7.542, 7.256], [9.342, 5.638, 5.328], [1.538, 6.626, 11.339], [4.282, -0.1, 11.472], [9.357, 4.074, 5.775], [6.7, 7.83, 8.241], [0.802, 9.751, 7.255], [0.757, 6.61, 9.915], [0.252, 5.694, 8.736], [4.373, 0.968, 5.677], [9.897, 6.681, 7.736], [2.63, 5.498, 5.793], [7.409, 5.436, 9.322], [3.447, 0.871, 8.678], [9.655, -0.029, 14.062], [0.844, 9.885, 9.879], [7.719, 1.63, 13.066], [0.922, 2.78, 11.692], [7.42, 2.819, 6.497], [1.883, 1.278, 8.495], [10.124, 2.836, 14.162], [0.444, 3.66, 5.687], [4.423, 2.023, 8.114], [1.805, 4.212, 6.419], [0.62, 0.262, 8.495], [8.348, 9.864, 11.964], [3.784, 10.035, 7.817], [9.432, 7.019, 6.196], [6.34, 7.835, 6.663], [6.214, 5.122, 16.536], [9.822, 4.596, 9.525], [6.761, 6.89, 9.549], [0.875, 9.434, 18.24], [8.34, 2.939, 5.089], [7.462, 1.465, 7.43], [3.572, 3.002, 17.707], [3.876, 0.894, 10.249], [7.06, 2.667, 14.149], [8.306, 4.236, 9.988], [7.501, 5.164, 15.576], [3.541, 6.37, 6.842], [8.438, 3.956, 7.173], [7.626, 10.453, 9.562], [2.795, 9.296, 5.519], [8.185, 0.101, 13.383], [5.598, 9.187, 6.099], [1.082, 8.079, 11.877], [0.24, 7.899, 5.652], [1.55, 9.516, 11.305], [7.687, 2.732, 21.72], [3.681, 4.385, 20.025], [7.485, 6.314, 19.702], [5.472, 2.67, 13.874], [7.686, 9.734, 21.721], [3.848, 0.979, 22.218], [7.139, 9.784, 14.306], [1.183, 6.228, 23.313], [7.731, 0.981, 23.678], [10.215, 6.23, 21.919], [10.214, 2.73, 21.921], [7.462, 2.696, 19.52], [2.478, 4.478, 23.689], [1.183, 2.728, 23.313], [6.37, 7.915, 19.497], [7.545, 2.077, 15.583], [8.75, 1.123, 20.138], [7.73, 4.48, 23.676], [6.438, 2.727, 23.307], [1.17, 4.247, 19.4], [9.1, 4.479, 22.205], [10.208, 0.813, 18.724], [2.414, 2.604, 19.624], [7.303, 9.654, 19.663], [0.037, 0.978, 23.733], [0.745, 6.506, 18.393], [1.67, 1.436, 18.021], [5.291, 0.977, 23.738], [9.125, 2.709, 18.18], [6.29, 0.84, 19.502], [1.184, 9.727, 23.313], [0.036, 4.479, 23.735], [2.437, 6.232, 21.731], [8.896, 4.515, 19.993], [7.008, 8.555, 15.795], [6.153, 2.685, 17.946], [5.29, 0.786, 17.613], [10.213, 9.728, 21.922], [0.721, 3.56, 16.633], [3.819, 10.068, 17.992], [4.961, 9.728, 21.926], [6.437, 6.227, 23.306], [2.478, 0.982, 23.69], [5.29, 7.977, 23.738], [10.069, 4.694, 18.295], [9.101, 0.979, 22.206], [2.843, 2.663, 14.195], [2.436, 2.733, 21.73], [7.688, 6.232, 21.72], [5.001, 4.459, 18.035], [1.581, 0.743, 15.144], [2.478, 7.98, 23.687], [3.85, 7.978, 22.216], [8.978, 7.859, 20.14], [2.5, 6.08, 19.458], [5.29, 4.478, 23.738], [7.73, 7.98, 23.675], [1.286, 8.047, 15.301], [2.527, 9.914, 19.483], [0.187, 9.82, 15.586], [0.036, 7.977, 23.735], [4.961, 2.728, 21.926], [3.665, 5.957, 17.903], [6.438, 9.727, 23.308], [9.101, 7.978, 22.205], [8.684, 6.361, 18.074], [3.67, 1.066, 20.108], [3.062, 7.985, 19.974], [4.962, 6.227, 21.924], [3.848, 4.478, 22.217], [2.436, 9.734, 21.731], [6.369, 4.643, 19.515], [3.287, 7.875, 15.574], [10.095, 6.729, 14.761], [1.047, 1.759, 13.37], [8.894, 9.747, 18.53], [5.242, 7.89, 15.617], [4.292, 1.204, 15.706], [7.864, 6.684, 15.072], [6.593, 9.846, 17.277], [9.424, 2.646, 16.02], [2.682, 3.355, 11.008], [8.904, 4.618, 16.289], [9.905, 8.011, 18.284], [2.294, 2.268, 16.325], [9.897, 4.761, 12.382], [4.122, 0.649, 12.923], [1.28, 0.087, 12.433], [9.278, 8.5, 16.328], [7.419, 4.256, 14.218], [9.921, 0.809, 16.653], [1.054, 0.958, 20.194]]}, "run_times": ["melt and quench of 2 cells with the learned potential PET-MAD, 64 runs (164 atoms): 2,399 to 5,592 s each on 4 vCPUs (AMD EPYC, Intel Xeon).", "r²SCAN relaxation, 123 runs (164 atoms): 128 to 1,615 s each on 16 vCPUs (AMD EPYC, Intel Xeon).", "HSE06 single point, 4 runs (164 atoms): 412 to 1,012 s each on 16 vCPUs (AMD EPYC, Intel Xeon)."]}